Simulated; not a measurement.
{"formula": "La2NiCu3As4", "space_group": "P-4m2", "property": "relaxed structure and formation energy", "method": {"name": "r²SCAN", "program": "dft", "known_error": "On compounds other than oxides and halides in our tests, it missed measured formation enthalpies by 0.06 eV per atom and volumes by 1.6% on average. Its competing phases and elements may have used any of our builds. Put on one zero, their energies agreed within 0.13 meV per atom in nine of ten, but about one magnetic run in fifty ended in another state."}, "notes": ["A learned potential took the relaxation's first steps, and DFT finished it. No distortion of lower symmetry was looked for, except any that an order of spins or orbitals brings, so the crystal may be unstable against one.", "The hull is built from a list of measured and predicted phases of these elements, in the same method. Most of those were relaxed by a learned potential and then loosely by DFT, which in a few left the potential's cell as it was.", "In our tests the cohesive energies of 22 transition metals missed by 0.4 eV per atom on average, and a compound carries its elements' errors in proportion.", "The states at the Fermi level are averaged over about 0.1 eV.", "A label such as Cu1 counts that element's sites, in the structure's order.", "The formation energy is relative to double hcp La, ferromagnetic fcc Ni, fcc Cu and black As (not its usual form).", "Our list of phases has no other structure of this formula, so none was compared."], "structure": {"cell": {"a": 4.329, "c": 9.621}, "sites": [["La", "2g", 0, 0.5, 0.2418], ["Ni", "1a", 0, 0, 0], ["Cu", "1b", 0.5, 0.5, 0], ["Cu", "2g", 0, 0.5, 0.6236], ["As", "1c", 0.5, 0.5, 0.5], ["As", "1d", 0, 0, 0.5], ["As", "2g", 0, 0.5, 0.8741]], "relaxed_in": "r²SCAN", "before_relaxation": {"source": "a calculated one from the Alexandria database", "space_group": "P-4m2", "cell": {"a": 4.318, "c": 9.814}, "sites": [["La", "2g", 0, 0.5, 0.2402], ["Ni", "1a", 0, 0, 0], ["Cu", "1b", 0.5, 0.5, 0], ["Cu", "2g", 0, 0.5, 0.627], ["As", "1c", 0.5, 0.5, 0.5], ["As", "1d", 0, 0, 0.5], ["As", "2g", 0, 0.5, 0.8733]]}}, "values": {"formation_energy_eV_per_atom": -0.772, "energy_above_hull_meV_per_atom": 63, "cohesive_energy_eV_per_atom": 4.34, "band_gap_eV": 0.0, "states_at_fermi_level_per_eV_per_atom": 0.28, "unenhanced_sommerfeld_coefficient_mJ_per_K2_per_mol_of_atoms": 0.66, "density_g_per_cm3": 7.62, "volume_Å3_per_atom": 18.03, "magnetic_order": "none", "dimensions_of_bonding": 3, "is_polar": false, "nearest_neighbours_Å": {"Cu–As": 2.41, "Ni–As": 2.48, "La–Ni": 3.18}, "neighbours": {"La": "2 Ni at 3.18 Å, 6 Cu (2 at 3.18 and 4 at 3.32 Å) and 8 As (4 at 3.26 and 4 at 3.29 Å) [1 more As at 3.54 Å]", "Ni": "4 As at 2.48 Å, 4 Cu at 3.06 Å and 4 La at 3.18 Å [NiAs₄ tetrahedron, angles 104 to 122°]", "Cu1": "4 As at 2.48 Å, 4 Ni at 3.06 Å and 4 La at 3.18 Å [CuAs₄ tetrahedron, angles 104 to 122°]", "Cu2": "5 As (1 at 2.41 and 4 at 2.47 Å) and 4 La at 3.32 Å [distorted CuAs₅ square pyramid]", "As1 and As2": "4 Cu at 2.47 Å and 4 La at 3.29 Å", "As3": "3 Cu (1 at 2.41 and 2 at 2.48 Å), 2 Ni at 2.48 Å and 4 La at 3.26 Å"}, "shortest_distances_of_other_pairs_Å": {"Cu–Cu": 3.88}, "lowest_mixture_of_other_formulas": [{"formula": "LaCu2As2", "space_group": "Pnma", "share_of_atoms": 0.667, "formation_energy_eV_per_atom": -0.802, "structure_is_by_analogy": true}, {"formula": "La2Ni3CuAs4", "space_group": "P-4m2", "share_of_atoms": 0.333, "formation_energy_eV_per_atom": -0.899, "structure_is_from": "Alexandria"}], "energy_above_that_mixture_meV_per_atom": 63}, "notes_on_the_results": {"notes": ["Through its 8 As, La shares faces with 4 La and 5 Cu, edges with 4 La, 2 Ni and 2 Cu, and corners with 4 La, 4 Ni and 8 Cu. Through its 4 As, Ni shares edges with 4 La and 4 Cu, and corners with 8 La, 4 Ni (Ni–As–Ni 122°) and 4 Cu. Through its 4 As, Cu1 shares edges with 4 La and 4 Ni, and corners with 8 La and 8 Cu (Cu–As–Cu 119 to 122°). Through its 5 As, Cu2 shares faces with 5 La, edges with 4 Cu, and corners with 4 La, 2 Ni and 6 Cu (Cu–As–Cu 119 to 122°).", "No lower state came from starting with parallel or opposed spins."]}, "run_times": {"relaxation_and_ground_state": ["The learned potential PET-OMat, first guess at the structure, which DFT may not use (10 atoms): 7 s on 4 vCPUs (AMD EPYC).", "r²SCAN single point, 9 runs (10 atoms): from 16 s (192 k-points, light settings) to 32 s (192 k-points, spin-polarised, light settings) on 4 vCPUs (AMD EPYC), summing to 3.4 min.", "r²SCAN single point, 3 runs (20 atoms, spin-polarised, light settings): from 17 s (100 k-points) to 37 s (128 k-points) on 16 vCPUs (AMD EPYC), summing to 74 s.", "r²SCAN relaxation (10 atoms, 216 k-points, 5 steps): 36 s on 4 vCPUs (AMD EPYC).", "r²SCAN relaxation (10 atoms, 486 k-points, 5 steps): 21 s on 16 vCPUs (AMD EPYC).", "r²SCAN single point with band energies (10 atoms, 256 k-points, bands at 126 k-points): 16 s on 16 vCPUs (AMD EPYC).", "Together these used 46 vCPU-minutes."]}}